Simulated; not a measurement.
{"formula": "Ga2O3", "space_group": "C2/m", "property": "point defect", "of": {"defect": "interstitial H"}, "method": {"name": "r²SCAN supercell at one k-point, searched from several starting structures in PBEsol, corrected for its size, and set against HSE06's band edges, with the energies of the states that are stable or nearly so from a larger supercell of 160 atoms", "program": "VASP 6.6.1, with our DFT code for the band edges and the permittivity, and pydefect 0.10.1 for the correction", "known_error": "Hydrogen's levels were 0.07 eV from measured ones on average in eight semiconductors, though in wide gaps it came out deep where a shallow state is also seen; formation energies were 0.5 eV off for Schottky and Frenkel pairs, nearly all in halides, and a like calculation of neutral oxygen vacancies was 0.8 eV off; those tests had no larger supercell."}, "notes": ["Charges from +1 to −1 were calculated, in a supercell of 80 atoms whose images lie 9.5 Å apart. There, at one mean-value k-point, away from Γ, VASP relaxed 23 defect structures with PBEsol, and then, with r²SCAN, the best at each charge that the defect held. A relaxation stops, often at its first step in the second functional, once it is predicted to gain under 4 meV more in the first or 8 meV in the second, and that gain is counted. One that runs out of steps may have up to 50 meV left. The size correction (after Kumagai and Oba) uses a static permittivity of 10.0 to 12.4 by axis.", "Only its likeliest places were calculated, so a lower one may have been missed. Only the nearest neighbours are listed, so longer bonds may be left out. HSE06 often makes so wide a gap too narrow, by a few tenths of an eV or, in the widest, by over 2 eV, so levels may lie further from one edge or both than is given, and one just inside the true gap may be missed. The edges' error also passes into the formation energies of charged states, and of those with a shallow or localised carrier.", "The remaining notes are on the crystal's structure and ground state.", "The gap in r²SCAN is typically 20 to 30% too narrow, by our tests."], "structure": {"cell": {"a": 12.255, "b": 3.039, "c": 5.808, "beta": 103.81}, "sites": [["Ga", "4i", 0.0905, 0, 0.2948], ["Ga", "4i", 0.3413, 0, 0.1855], ["O", "4i", 0.1642, 0, 0.6092], ["O", "4i", 0.1733, 0, 0.0635], ["O", "4i", 0.4963, 0, 0.7562]], "relaxed_in": "r²SCAN", "starting_structure": "a measured one from the Crystallography Open Database"}, "values": {"host_band_gap_eV": 4.18, "stable_charges": [1, 0], "transition_levels": [{"charges": "+1/0", "above_valence_band_eV": 4.15, "below_conduction_band_eV": 0.03, "kind": "shallow donor"}], "formation_energy_with_fermi_level_at_valence_band_top_eV": {"+1": -2.18, "0": 1.97, "-1": 6.41}, "formation_energy_with_fermi_level_in_mid_gap_eV": -0.09, "growth_for_these_energies": {"favours_the_defect": "most", "chemical_potentials_from_elements_at_0_K_eV": {"H": -0.71}, "in_equilibrium_with": ["H₂ gas at 1000 K and 1 bar"]}}, "ground_state": {"method": "r²SCAN", "program": "our DFT code", "energy_above_hull_meV_per_atom": 0, "magnetic_order": "none"}, "notes_on_the_results": {"notes": ["Aligned by the mean electrostatic potential, HSE06's valence-band top lies 0.85 eV below r²SCAN's, and its conduction-band bottom 0.33 eV above r²SCAN's, whose gap is 3.00 eV with the supercell's settings. Unless it is said below, a deep level stays put while those edges move, so its depth changes by that edge's shift.", "With r²SCAN, VASP also relaxed the states that are stable or nearly so in a larger supercell, of 160 atoms whose images lie 12.2 Å apart, and corrected them likewise. That changed their energies by −0.02 eV at +1 and +0.02 eV at −1. The results include those changes, while the structures and any other state's energy are the first cell's. Counting from the valence-band top, the first cell alone gave (+1/0) shallow, about 0.03 eV from the conduction-band bottom by a hydrogen-like model.", "The level (+1/0) is shallow: no deeper state of its electron was found by a search that began in PBEsol, and a hydrogen-like model with a calculated band mass of 0.26 free-electron masses binds it by roughly 0.03 eV. No negative state was found to be stable in the gap (though the crossing (+1/−1) lies only 0.12 eV inside the conduction band).", "At a charge of +1, it has 2 O at 1.10 to 1.33 Å.", "At a charge of −1 it or the atoms near it can rearrange, but the best such structure that was found misses being stable by 0.26 eV where it comes nearest: it has 2 Ga at 1.65 Å.", "H₂ is taken as no richer than at 1000 K and 1 bar, and all else is at 0 K. Steam and hydrogen's other gaseous compounds are counted only as solids at 0 K, so in a crystal that hydrogen reduces easily the true formation energy is higher. With the Fermi level less than 2.18 eV above the valence-band top its energy is below zero, so it would form until it had pushed the Fermi level back."]}, "run_times": {"this_property": ["Our DFT code, r²SCAN single point (10 atoms, 96 k-points): 14 s on 4 vCPUs (Intel Xeon).", "Our DFT code, HSE06 single point with band energies (10 atoms, 72 k-points, bands at 5 k-points): 32 s on 16 vCPUs (Intel Xeon).", "Our DFT code, r²SCAN single point with band energies (10 atoms, 200 k-points, bands at 4 k-points): 5 s on 4 vCPUs (Intel Xeon).", "Our DFT code, r²SCAN DFPT Γ-point phonons, permittivity and Born charges with their ground state (10 atoms, 96 k-points, further k-points of its own for the field's response): 20 s on 16 vCPUs (Intel Xeon).", "pydefect, finite-size charge corrections, 24 runs: 2 to 3 s each on 4 vCPUs (AMD EPYC), summing to 57 s.", "Its runs, timed or not, include those on the perfect crystal, and any on an element, but not those behind its hull of competing phases."]}}